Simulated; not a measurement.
{"formula": "CaIr2GaSi", "space_group": "P4/nmm", "property": "relaxed structure and formation energy", "method": {"name": "r²SCAN", "program": "our DFT code", "known_error": "On alloys and other crystals with few anions or none in our tests, it missed measured formation enthalpies by 0.05 eV per atom and volumes by 1.5% on average. Its competing phases and elements may have used any of our builds. Put on one zero, their energies agreed within 0.13 meV per atom in nine of ten, but about one magnetic run in fifty ended in another state."}, "notes": ["A learned potential took the relaxation's first steps, and DFT finished it. No distortion of lower symmetry was looked for, except any that an order of spins or orbitals brings, so the crystal may be unstable against one.", "The values with spin–orbit coupling rest on a further run, with no atom moved. All the others leave it out. In our tests on six compounds, our DFT code and VASP differed by 0.01 eV per atom on average in the coupling's effect on the formation energy.", "The hull is built from a list of measured and predicted phases of these elements, in the same method. Most of those were relaxed by a learned potential and then loosely by DFT, which in a few left the potential's cell as it was.", "In our tests the cohesive energies of 22 transition metals missed by 0.4 eV per atom on average, and a compound carries its elements' errors in proportion.", "The states at the Fermi level are averaged over about 0.1 eV.", "A label such as Ir1 counts that element's sites, in the structure's order.", "The formation energy is relative to fcc Ca, fcc Ir, α-Ga and diamond Si.", "Our list of phases has no other structure of this formula, so none was compared."], "structure": {"origin_choice": 2, "cell": {"a": 4.126, "c": 10.124}, "sites": [["Ca", "2c", 0.25, 0.25, 0.2475], ["Ir", "2a", 0.75, 0.25, 0], ["Ir", "2c", 0.25, 0.25, 0.6447], ["Ga", "2b", 0.75, 0.25, 0.5], ["Si", "2c", 0.25, 0.25, 0.8782]], "relaxed_in": "r²SCAN", "before_relaxation": {"source": "a calculated one from the Open Quantum Materials Database", "space_group": "P4/nmm", "origin_choice": 2, "cell": {"a": 4.153, "c": 10.218}, "sites": [["Ca", "2c", 0.25, 0.25, 0.247], ["Ir", "2a", 0.75, 0.25, 0], ["Ir", "2c", 0.25, 0.25, 0.645], ["Ga", "2b", 0.75, 0.25, 0.5], ["Si", "2c", 0.25, 0.25, 0.8776]]}}, "values": {"formation_energy_eV_per_atom": -0.901, "energy_above_hull_meV_per_atom": 0, "cohesive_energy_eV_per_atom": 5.67, "band_gap_eV": 0.0, "states_at_fermi_level_per_eV_per_atom": 0.29, "unenhanced_sommerfeld_coefficient_mJ_per_K2_per_mol_of_atoms": 0.69, "density_g_per_cm3": 10.07, "volume_Å3_per_atom": 17.23, "magnetic_order": "none", "formation_energy_with_spin_orbit_eV_per_atom": -0.877, "band_gap_with_spin_orbit_eV": 0.0, "states_at_fermi_level_with_spin_orbit_per_eV_per_atom": 0.31, "dimensions_of_bonding": 3, "is_polar": false, "nearest_neighbours_Å": {"Ir–Si": 2.36, "Ir–Ga": 2.53, "Ca–Ir": 3.11}, "neighbours": {"Ca": "8 Ir (4 at 3.11 and 4 at 3.25 Å), 4 Si at 3.18 Å and 4 Ga at 3.28 Å [1 more Si at 3.74 Å]", "Ir1": "4 Si at 2.40 Å, 4 Ir at 2.92 Å and 4 Ca at 3.25 Å", "Ir2": "1 Si at 2.36 Å, 4 Ga at 2.53 Å and 4 Ca at 3.11 Å", "Ga": "4 Ir at 2.53 Å, 4 Ga at 2.92 Å and 4 Ca at 3.28 Å [distorted cuboctahedron]", "Si": "5 Ir (1 at 2.36 and 4 at 2.40 Å) and 4 Ca at 3.18 Å [1 more Ca at 3.74 Å]"}, "shortest_distances_of_other_pairs_Å": {"Si–Si": 3.82}, "lowest_mixture_of_other_formulas": [{"formula": "CaIr2Ga2", "space_group": "P4/nmm", "share_of_atoms": 0.5, "formation_energy_eV_per_atom": -0.661, "structure_is_from": "OQMD"}, {"formula": "CaIr2Si2", "space_group": "I4/mmm", "share_of_atoms": 0.5, "formation_energy_eV_per_atom": -1.022, "structure_is_by_analogy": true}], "energy_above_that_mixture_meV_per_atom": -59}, "notes_on_the_results": {"notes": ["The relaxed crystal is itself among the listed phases, one from OQMD.", "No lower state came from starting with parallel or opposed spins.", "Its electrons could fill whole bands, but these overlap the next by at least 1.89 eV."]}, "run_times": {"relaxation_and_ground_state": ["The learned potential PET-MAD, first guess at the structure, which DFT may not use (10 atoms): 12 s on 4 vCPUs (AMD EPYC).", "Our DFT code, r²SCAN single point, 11 runs: from 5 s (10 atoms, 196 k-points, light settings) to 33 s (20 atoms, 98 k-points, spin-polarised, light settings) on 4 vCPUs, summing to 3.5 min.", "Our DFT code, r²SCAN single point (20 atoms, 108 k-points, spin-polarised, light settings): 15 s on 16 vCPUs (Intel Xeon).", "Our DFT code, r²SCAN relaxation (10 atoms, 256 k-points, 5 steps): 20 s on 4 vCPUs (Intel Xeon).", "Our DFT code, r²SCAN single point with band energies (10 atoms, 256 k-points, bands at 144 k-points): 14 s on 4 vCPUs (AMD EPYC 9R45).", "Our DFT code, r²SCAN single point with density of states (10 atoms, 147 k-points, 1,176-point k-mesh for the density of states): 14 s on 4 vCPUs (Intel Xeon 6975P-C).", "Our DFT code, r²SCAN+SOC single point with density of states (10 atoms, 147 k-points, 1,176-point k-mesh for the density of states): 4 s on one H100 GPU.", "Together these used 22 vCPU-minutes and 4 s of an H100."]}}